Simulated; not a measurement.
{"formula": "CaMg2Au4In", "space_group": "R-3m", "property": "Bader charges", "method": {"name": "r²SCAN, with Bader's analysis of the density", "program": "our DFT code", "known_error": "In our tests on over 100 crystals, our DFT code's and VASP's mean charges of an element differed by 0.01 e in the median, and by about 0.3 e at most, in perchlorates, where our DFT code's match a calculation with all the electrons."}, "notes": ["Sites are numbered by element in the order of the structure's list, and are given only where an element's atoms differ by 0.05 e or more.", "A Bader charge is not an oxidation state: in a salt it's usually smaller, and in an alloy it also counts how the atoms share the space.", "Our own script averages the atoms' charges, and gives any maximum of the density on a bond between two like atoms of a non-metal or metalloid to those atoms.", "Electrons between the atoms, as in an electride, count as an atom's unless the density has a maximum there.", "The values leave out spin–orbit coupling."], "structure": {"cell": {"a": 4.668, "c": 25.622}, "sites": [["Ca", "3a", 0, 0, 0], ["Mg", "6c", 0, 0, 0.245], ["Au", "6c", 0, 0, 0.1221], ["Au", "6c", 0, 0, 0.3901], ["In", "3b", 0, 0, 0.5]], "relaxed_in": "r²SCAN", "starting_structure": "a calculated one from the Alexandria database"}, "values": {"mean_charges_e": {"Ca": 1.43, "Mg": 1.59, "Au": -1.31, "In": 0.63}, "charges_of_unlike_sites_e": {"Au1": -1.2, "Au2": -1.42}, "mean_basin_volumes_Å3": {"Ca": 13.2, "Mg": 6.4, "Au": 29.4, "In": 17.6}}, "ground_state": {"method": "r²SCAN", "program": "our DFT code", "energy_above_hull_meV_per_atom": 97, "magnetic_order": "none"}, "run_times": {"this_property": ["Our DFT code, r²SCAN single point with Bader charges (8 atoms, 578 k-points): 31 s on 4 vCPUs (Intel Xeon)."]}}